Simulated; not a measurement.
{"formula": "Ga3AlP4", "space_group": "P-43m", "property": "a dopant's or impurity's charge states, levels and formation energy", "of": {"defect": "Cr on Ga's site"}, "series": ["Guests on Ga's site in Ga3AlP4 (P-43m)", "Cr on Ga's site in different crystals"], "results": {"r²SCAN": {"method": {"name": "r²SCAN supercell at one k-point, searched from several starting structures in PBEsol, corrected for its size, and set against HSE06's band edges, with the energies of the states that are stable or nearly so from a larger supercell of 96 atoms", "program": "VASP 6.6.1 for the supercells and the alignment of the band edges, and our DFT code for the host's permittivities, gap in HSE06 and competing phases, with our own scripts for the search, the relaxations and the size correction", "known_error": "As it's run here, against 45 measured levels of 3d metals on a site (19 in Si or Ge), this method was 0.21 eV off on average, or 17% of the gap (101% at worst), and mostly too high, where guessing mid-gap is 24% off. Any that it didn't find in the gap (8) count as at its edge. That missed our pass mark, since it often mistook the change from one guest to another. As it's run here, 30 levels of 3d metals were 0.19 eV from measured ones on average, or 22% of their mean depth, and mostly too high. Any that it didn't find in the gap (1) count as at its edge. The tests of the method as it's run here weren't blind: the calculation, and our rules for which values count, were refined after results on those cases had been seen, though nothing was fitted to them. With earlier builds and no larger supercell, a blind test passed our mark on 28 levels of Ti to Cu, nearly all in tetrahedral semiconductors, whose depths were 0.18 eV from measured ones on average (21% of the mean depth), though both in gaps of over 3.5 eV were 0.8 eV too high. Formation energies were checked only for 8 interstitial 3d metals in Si, and were 0.43 eV (16%) from measured ones on average, and mostly too low.", "formation_energies": "They are VASP's, all shifted by under 0.01 eV, which is our DFT code's difference from it on single points at a charge of 0, each with its own elements. That is because VASP's PAW files here are lighter."}, "values": {"host_band_gap_in_HSE06_eV": 2.29, "stable_charges": [1, 0, -1, -2], "transition_levels": [{"charges": "+1/0", "above_valence_band_eV": 0.7, "below_conduction_band_eV": 1.59}, {"charges": "0/-1", "above_valence_band_eV": 1.21, "below_conduction_band_eV": 1.08}, {"charges": "-1/-2", "above_valence_band_eV": 1.96, "below_conduction_band_eV": 0.33}], "formation_energy_with_fermi_level_at_valence_band_top_eV": {"+1": 1.04, "0": 1.74, "-1": 2.95, "-2": 4.91}, "formation_energy_with_fermi_level_in_mid_gap_eV": 1.74, "growth_for_these_energies": {"favours_the_defect": "most", "chemical_potentials_from_elements_at_0_K_eV": {"Cr": -1.01, "Ga": -0.91}, "in_equilibrium_with": ["solid GaP from the Materials Project", "solid CrP from the Materials Project"]}, "unpaired_electrons": {"+1": 2, "0": 3, "-1": 4, "-2": 5}}, "bader_charges": {"method": "Bader's partition of r²SCAN's density in our DFT code, on VASP's structures and spins, in units of e. They are usually much smaller than formal charges.", "by_the_cell's_charge": {"+1": {"guest": 1.14, "atom_that_it_replaces": 0.92, "nearest_neighbours": [{"element": "P", "count": 4, "mean_charge": -1.21, "in_the_perfect_crystal": -1.24}]}, "0": {"guest": 1.12, "atom_that_it_replaces": 0.92, "nearest_neighbours": [{"element": "P", "count": 4, "mean_charge": -1.29, "in_the_perfect_crystal": -1.24}]}, "−1": {"guest": 1.02, "atom_that_it_replaces": 0.92, "nearest_neighbours": [{"element": "P", "count": 4, "mean_charge": -1.36, "in_the_perfect_crystal": -1.24}]}, "−2": {"guest": 0.84, "atom_that_it_replaces": 0.92, "nearest_neighbours": [{"element": "P", "count": 4, "mean_charge": -1.4, "in_the_perfect_crystal": -1.24}]}}}, "second_code": {"method": "Our DFT code repeated the stable states in r²SCAN as single points on VASP's structures and spins, with its own PAW files and its own energies of the elements. It then searched each for a lower electronic state, with the spin free and the atoms held. The structures, the band edges, any change in a larger supercell and any hydrogen-like estimate are taken from the first calculation, so those aren't checked.", "levels_above_valence_band": {"(+1/0)": {"VASP_eV": 0.7, "dft_eV": 0.71, "difference_as_percent_of_the_gap": 0.7}, "(0/−1)": {"VASP_eV": 1.21, "dft_eV": 1.22, "difference_as_percent_of_the_gap": 0.4}, "(−1/−2)": {"VASP_eV": 1.96, "dft_eV": 1.98, "difference_as_percent_of_the_gap": 0.7}}, "formation_energy_from_the_elements_in_mid_gap": {"VASP_eV": 1.64, "dft_eV": 1.64, "difference_as_percent": -0.2}, "search_by_charge": {"+1": "It found no state more than 0.05 eV lower.", "0": "It found no state more than 0.05 eV lower.", "−1": "It found no state more than 0.05 eV lower.", "−2": "It found no state more than 0.05 eV lower."}}}, "HSE06": {"method": {"name": "HSE06 supercell at one k-point, with the atoms relaxed from where r²SCAN left them after a search in PBEsol, and corrected for its size, with r²SCAN's changes of energy in a larger supercell of 96 atoms", "program": "Our DFT code, after the semilocal runs in VASP 6.6.1, with our own scripts for the search, the relaxations and the size correction", "known_error": "As it's run here, against 45 measured levels of 3d metals on a site (19 in Si or Ge), this method was 0.18 eV off on average, or 16% of the gap (101% at worst), where guessing mid-gap is 24% off. Any that it didn't find in the gap (7) count as at its edge. That missed our pass mark, since it often mistook the change from one guest to another. As it's run here, 30 levels of 3d metals were 0.18 eV from measured ones on average, or 21% of their mean depth. Any that it didn't find in the gap (5) count as at its edge. The tests of the method as it's run here weren't blind: the calculation, and our rules for which values count, were refined after results on those cases had been seen, though nothing was fitted to them."}, "values": {"host_band_gap_eV": 2.29, "stable_charges": [1, 0, -1, -2], "transition_levels": [{"charges": "+1/0", "above_valence_band_eV": 0.42, "below_conduction_band_eV": 1.87}, {"charges": "0/-1", "above_valence_band_eV": 0.97, "below_conduction_band_eV": 1.32}, {"charges": "-1/-2", "above_valence_band_eV": 2.05, "below_conduction_band_eV": 0.24}], "capture_of_a_carrier": {"charge_before": 0, "captures": "electron", "zero_phonon_line_eV": 1.32, "relaxation_energy_eV": 0.2, "mean_phonon_energy_meV": 36, "huang_rhys_factor": 5.5, "classical_barrier_to_nonradiative_capture_eV": 1.56, "emission_peak_if_radiative_eV": 1.12, "emission_width_at_300_K_eV": 0.26}}}, "DD-RSH-CAM": {"method": {"name": "DD-RSH-CAM supercell at one k-point, with the atoms relaxed from where r²SCAN left them after a search in PBEsol, and corrected for its size, with r²SCAN's changes of energy in a larger supercell of 96 atoms", "program": "Our DFT code, after the semilocal runs in VASP 6.6.1, with our own scripts for the search, the relaxations and the size correction", "known_error": "As it's run here, against 42 measured levels of 3d metals on a site (19 in Si or Ge), this method was 0.23 eV off on average, or 19% of the gap (89% at worst), where guessing mid-gap is 24% off. Any that it didn't find in the gap (7) count as at its edge. That missed our pass mark, since it often mistook the change from one guest to another. It gave no value for 3 more. As it's run here, 27 levels of 3d metals were 0.44 eV from measured ones on average, or 51% of their mean depth. We count that as a miss. Any that it didn't find in the gap (7) count as at its edge. It gave no value for 3 more, which may be the harder ones. The tests of the method as it's run here weren't blind: the calculation, and our rules for which values count, were refined after results on those cases had been seen, though nothing was fitted to them."}, "values": {"host_band_gap_eV": 2.38, "stable_charges": [1, 0, -1, -2], "transition_levels": [{"charges": "+1/0", "above_valence_band_eV": 0.22, "below_conduction_band_eV": 2.16}, {"charges": "0/-1", "above_valence_band_eV": 0.82, "below_conduction_band_eV": 1.56}, {"charges": "-1/-2", "above_valence_band_eV": 2.37, "below_conduction_band_eV": 0.01}], "capture_of_a_carrier": {"charge_before": 0, "captures": "electron", "zero_phonon_line_eV": 1.56, "relaxation_energy_eV": 0.23, "mean_phonon_energy_meV": 37, "huang_rhys_factor": 6.1, "classical_barrier_to_nonradiative_capture_eV": 1.97, "emission_peak_if_radiative_eV": 1.33, "emission_width_at_300_K_eV": 0.27}}}}, "formation_energy_from_the_elements_in_mid_gap": {"about": "The guest comes from its element at 0 K, and any atom that it replaces returns to its own, so no compound limits their chemical potentials. The Fermi level is in the middle of HSE06's gap, and each method has its own lowest charge there. The elements have r²SCAN's structures and magnetic orders in each method, but for weak moments and moves worth under 0.05 eV, and any change that r²SCAN found in a larger supercell is added in each. Unless it's noted otherwise, the r²SCAN and rev-vdW-DF2 values are VASP's, shifted by our DFT code's difference from it on single points in r²SCAN. The HSE06 value comes from the same code and supercells as its levels, with no dispersion forces. The rev-vdW-DF2 value comes from single points in VASP on r²SCAN's structures and spins, at each charge within 0.5 eV of the lowest in r²SCAN. HSE06's and rev-vdW-DF2's formation energies haven't been checked against measurements. The charge in mid-gap is 0 in r²SCAN, −1 in HSE06, 0 in rev-vdW-DF2. HSE06's value rests on elemental Cr, and a hybrid is poorly suited to a magnetic metal.", "r²SCAN": {"program": "VASP, shifted towards our DFT code", "charge": 0, "energy_eV": 1.64}, "HSE06": {"program": "our DFT code", "charge": -1, "energy_eV": 1.44, "by_charge_with_fermi_level_at_valence_band_top_eV": {"+1": 1.2, "0": 1.62, "−1": 2.59, "−2": 4.64}}, "rev-vdW-DF2": {"program": "VASP, shifted towards our DFT code", "charge": 0, "energy_eV": 1.87}, "agreement": {"on_the_sign": "they agree", "spread_eV": 0.43, "spread_as_percent_of_the_mean_size": 26}}, "explaining_quantities": {"about": "These are for the first supercell, and the charges that came out stable, except those whose energy is only an estimate. Each functional relaxes from the last one's structure, and stops once it's predicted to gain under 8 meV more (16 in r²SCAN, after its first step), so distances may be a few hundredths of an Å off its own minimum, or still the last one's. One k-point can split bonds that should be equal, by as much as 6% for a soft centre in a narrow gap, and so a splitting of that size doesn't show a real distortion. A guest's move off its site may be false too. Orbitals are Kohn–Sham ones at the supercell's one k-point, which misses the band edges, and count from that functional's own valence-band top with no correction for the cell's charge, so they aren't transition levels. The nearest atoms needn't all be bonded.", "host_band_edges_on_r²SCAN's_structure_with_the_mean_potentials_aligned": {"r²SCAN": {"valence_band_top_eV": 0.0, "conduction_band_bottom_eV": 1.89}, "HSE06": {"valence_band_top_eV": -0.26, "conduction_band_bottom_eV": 2.03}}, "host_static_permittivity_in_r²SCAN_principal_values": [10.9, 10.9, 10.9], "r²SCAN": {"moments_and_shares": "within VASP's atomic spheres", "nearest_atoms_of_the_replaced_atom_Å": {"P": [2.36, 2.36, 2.36, 2.36]}, "by_charge": {"+1": {"nearest_atoms_Å": {"P": [2.32, 2.32, 2.32, 2.32]}, "guest_off_its_site_Å": 0.02, "largest_move_of_a_host_atom_Å": 0.06, "the_cell's_moment_μB": 2, "moment_on_the_guest_μB": 2.29, "highest_filled_orbital": {"eV": -0.66, "percent_on_the_guest": 8}, "lowest_empty_orbital": {"eV": 0.55, "percent_on_the_guest": 57}}, "0": {"nearest_atoms_Å": {"P": [2.35, 2.35, 2.37, 2.37]}, "guest_off_its_site_Å": 0.1, "largest_move_of_a_host_atom_Å": 0.1, "the_cell's_moment_μB": 3, "moment_on_the_guest_μB": 2.73, "highest_filled_orbital": {"eV": 0.3, "percent_on_the_guest": 53}, "lowest_empty_orbital": {"eV": 0.93, "percent_on_the_guest": 64}}, "-1": {"nearest_atoms_Å": {"P": [2.39, 2.39, 2.39, 2.39]}, "guest_off_its_site_Å": 0.01, "largest_move_of_a_host_atom_Å": 0.08, "the_cell's_moment_μB": 4, "moment_on_the_guest_μB": 3.14, "highest_filled_orbital": {"eV": 0.83, "percent_on_the_guest": 65}, "lowest_empty_orbital": {"eV": 1.33, "percent_on_the_guest": 68}}, "-2": {"nearest_atoms_Å": {"P": [2.4, 2.4, 2.4, 2.4]}, "guest_off_its_site_Å": 0.01, "largest_move_of_a_host_atom_Å": 0.06, "the_cell's_moment_μB": 5, "moment_on_the_guest_μB": 3.43, "highest_filled_orbital": {"eV": 1.4, "percent_on_the_guest": 72}, "lowest_empty_orbital": {"eV": 2.21, "percent_on_the_guest": 2}}}}, "HSE06": {"moments_and_shares": "Hirshfeld's and Voronoi's, in our DFT code", "nearest_atoms_of_the_replaced_atom_Å": {"P": [2.36, 2.36, 2.36, 2.36]}, "by_charge": {"+1": {"nearest_atoms_Å": {"P": [2.33, 2.33, 2.33, 2.33]}, "guest_off_its_site_Å": 0.01, "largest_move_of_a_host_atom_Å": 0.04, "the_cell's_moment_μB": 2, "moment_on_the_guest_μB": 2.71, "highest_filled_orbital": {"eV": -0.72, "percent_on_the_guest": 1}, "lowest_empty_orbital": {"eV": 0.9, "percent_on_the_guest": 39}}, "0": {"nearest_atoms_Å": {"P": [2.36, 2.37, 2.38, 2.38]}, "guest_off_its_site_Å": 0.12, "largest_move_of_a_host_atom_Å": 0.11, "the_cell's_moment_μB": 3, "moment_on_the_guest_μB": 3.08, "highest_filled_orbital": {"eV": -0.06, "percent_on_the_guest": 25}, "lowest_empty_orbital": {"eV": 1.4, "percent_on_the_guest": 47}}, "-1": {"nearest_atoms_Å": {"P": [2.41, 2.41, 2.41, 2.41]}, "guest_off_its_site_Å": 0.01, "largest_move_of_a_host_atom_Å": 0.09, "the_cell's_moment_μB": 4, "moment_on_the_guest_μB": 3.57, "highest_filled_orbital": {"eV": 0.42, "percent_on_the_guest": 37}, "lowest_empty_orbital": {"eV": 2.09, "percent_on_the_guest": 52}}, "-2": {"nearest_atoms_Å": {"P": [2.41, 2.41, 2.41, 2.41]}, "guest_off_its_site_Å": 0.0, "largest_move_of_a_host_atom_Å": 0.06, "the_cell's_moment_μB": 5, "moment_on_the_guest_μB": 4.02, "highest_filled_orbital": {"eV": 1.23, "percent_on_the_guest": 52}, "lowest_empty_orbital": {"eV": 2.65, "percent_on_the_guest": 1}}}}, "DD-RSH-CAM": {"moments_and_shares": "Hirshfeld's and Voronoi's, in our DFT code", "nearest_atoms_of_the_replaced_atom_Å": {"P": [2.37, 2.37, 2.37, 2.37]}, "by_charge": {"+1": {"nearest_atoms_Å": {"P": [2.36, 2.36, 2.36, 2.36]}, "guest_off_its_site_Å": 0.02, "largest_move_of_a_host_atom_Å": 0.04, "the_cell's_moment_μB": 2, "moment_on_the_guest_μB": 3.14, "highest_filled_orbital": {"eV": -0.71, "percent_on_the_guest": 1}, "lowest_empty_orbital": {"eV": 0.92, "percent_on_the_guest": 32}}, "0": {"nearest_atoms_Å": {"P": [2.38, 2.38, 2.39, 2.39]}, "guest_off_its_site_Å": 0.14, "largest_move_of_a_host_atom_Å": 0.13, "the_cell's_moment_μB": 3, "moment_on_the_guest_μB": 3.23, "highest_filled_orbital": {"eV": -0.28, "percent_on_the_guest": 14}, "lowest_empty_orbital": {"eV": 1.6, "percent_on_the_guest": 46}}, "-1": {"nearest_atoms_Å": {"P": [2.43, 2.43, 2.43, 2.44]}, "guest_off_its_site_Å": 0.01, "largest_move_of_a_host_atom_Å": 0.1, "the_cell's_moment_μB": 4, "moment_on_the_guest_μB": 3.67, "highest_filled_orbital": {"eV": 0.13, "percent_on_the_guest": 23}, "lowest_empty_orbital": {"eV": 2.66, "percent_on_the_guest": 40}}, "-2": {"nearest_atoms_Å": {"P": [2.42, 2.42, 2.42, 2.42]}, "guest_off_its_site_Å": 0.0, "largest_move_of_a_host_atom_Å": 0.06, "the_cell's_moment_μB": 5, "moment_on_the_guest_μB": 4.17, "highest_filled_orbital": {"eV": 1.11, "percent_on_the_guest": 48}, "lowest_empty_orbital": {"eV": 2.78, "percent_on_the_guest": 1}}}}}, "structure": {"host": {"relaxed_in": "r²SCAN", "relaxed_by": "our DFT code", "cell": {"a": 5.459}, "sites": [["Ga", "3c", 0, 0.5, 0.5], ["Al", "1a", 0, 0, 0], ["P", "4e", 0.25, 0.25, 0.25]], "starting_structure": "an ordered model of a disordered alloy, made by putting other elements into a structure from the Materials Project or the Crystallography Open Database and relaxing it with the learned potential PET-OMat"}, "defect_in_r²SCAN": {"supercell_vectors_Å": [[-5.459, -5.459, 5.459], [-5.459, 5.459, 5.459], [-5.459, 0.0, -10.919]], "the_16_nearest_atoms_from_the_guest_by_charge_Å": {"+1": [["P", 1.35, 1.33, 1.33], ["P", -1.34, 1.33, -1.34], ["P", 1.35, -1.34, -1.34], ["P", -1.34, -1.35, 1.33], ["Al", -0.02, 2.72, 2.73], ["Al", 0.04, -2.73, 2.72], ["Al", -0.03, -2.73, -2.73], ["Al", 0.03, 2.72, -2.74], ["Ga", -2.73, 0.02, 2.73], ["Ga", -2.74, 2.73, 0.02], ["Ga", 2.75, -0.04, 2.73], ["Ga", -2.73, -2.75, -0.04], ["Ga", -2.74, -0.04, -2.75], ["Ga", 2.74, -2.75, 0.03], ["Ga", 2.75, 2.73, -0.04], ["Ga", 2.74, 0.02, -2.75]], "0": [["P", -1.43, -1.21, 1.42], ["P", 1.43, -1.22, -1.41], ["P", -1.34, 1.43, -1.32], ["P", 1.33, 1.43, 1.33], ["Al", 0.0, -2.6, -2.72], ["Al", 0.0, -2.6, 2.73], ["Ga", -2.74, -2.61, 0.01], ["Ga", 2.74, -2.61, 0.0], ["Ga", -2.73, 0.1, -2.72], ["Ga", 2.73, 0.1, 2.72], ["Al", 0.0, 2.81, -2.7], ["Al", -0.01, 2.82, 2.72], ["Ga", 2.72, 2.82, 0.0], ["Ga", -2.73, 2.82, 0.01], ["Ga", 2.78, 0.12, -2.78], ["Ga", -2.78, 0.12, 2.78]], "-1": [["P", -1.4, -1.33, 1.4], ["P", 1.4, -1.33, -1.41], ["P", -1.41, 1.31, -1.42], ["P", 1.41, 1.32, 1.42], ["Ga", -2.72, 2.68, -0.03], ["Ga", 2.72, 2.68, 0.02], ["Al", 0.02, 2.69, 2.72], ["Al", -0.02, 2.68, -2.72], ["Ga", 2.72, -2.7, -0.03], ["Al", -0.02, -2.7, 2.72], ["Ga", -2.73, -2.7, 0.02], ["Al", 0.02, -2.71, -2.72], ["Ga", -2.78, -0.03, 2.76], ["Ga", 2.77, 0.0, 2.77], ["Ga", 2.77, -0.03, -2.76], ["Ga", -2.77, 0.0, -2.77]], "-2": [["P", 1.39, 1.38, 1.38], ["P", -1.39, 1.38, -1.39], ["P", -1.38, -1.4, 1.37], ["P", 1.38, -1.4, -1.38], ["Al", 0.03, 2.7, 2.71], ["Al", -0.03, 2.7, -2.71], ["Ga", -2.72, -0.06, 2.71], ["Ga", -2.72, 2.71, -0.03], ["Ga", 2.72, 2.71, 0.02], ["Ga", 2.72, -0.06, -2.71], ["Ga", 2.72, 0.03, 2.72], ["Ga", -2.72, 0.03, -2.72], ["Al", -0.04, -2.74, 2.72], ["Al", 0.04, -2.74, -2.72], ["Ga", -2.72, -2.75, 0.05], ["Ga", 2.73, -2.75, -0.05]]}}}, "notes": {"on all the methods": ["Charges from +3 to −3 were calculated, in a supercell of 48 atoms whose images lie 9.5 Å apart. There, at one mean-value k-point, away from Γ, VASP relaxed 55 defect structures with PBEsol, and then, with r²SCAN, the best at each charge that the defect held. A relaxation stops, often at its first step in the second functional, once it is predicted to gain under 4 meV more in the first or 8 meV in the second (16 after its first step), and that gain is counted. One that runs out of steps may have up to 50 meV left. The size correction (after Kumagai and Oba) uses a static permittivity of 10.9. Of the structures in PBEsol, 16 began from random distortions, at charges of +1, 0, −1 and −2. Where PBEsol left other forms near the best there, the lowest few were relaxed in r²SCAN too. That stage found no clearly lower state that is counted.", "Only the nearest neighbours are listed, so longer bonds may be left out.", "Every value leaves out spin–orbit coupling, which in r²SCAN narrows the host's gap by 0.02 eV (1%).", "The host was relaxed with its symmetry kept. On a coarser k-mesh that both codes took, VASP's gap with the supercell's PAW files differs from our DFT code's in HSE06 by +0.000 eV (+0.0%), and in DD-RSH-CAM by +0.007 eV (+0.3%).", "DD-RSH-CAM's share of exact exchange comes from the electronic permittivity in r²SCAN, and wasn't made self-consistent. Fitted to the screening in the random-phase approximation on r²SCAN's bands, its inverse range is 1.25 Å⁻¹.", "The search can still miss a lower structure. In 91 settled defects of a random sample, twelve further random starting structures at each charge that they held lowered the least energy at some Fermi level by over 0.1 eV in 11, in r²SCAN's first supercell. The median of those falls was 0.4 eV (17% of the gap), and the largest 1.9 eV. Counting unstable charges too, 27 of 424 states fell by over 0.1 eV. This record's values include no such further random structures.", "To scale any error here, 0.1 eV is 4.4% of this crystal's gap in HSE06. The tests and other runs of ours that the methods' notes cite mostly used earlier builds of the programs."], "on r²SCAN": ["Aligned by the mean electrostatic potential, HSE06's valence-band top lies 0.26 eV below r²SCAN's, and its conduction-band bottom 0.14 eV above r²SCAN's, whose gap is 1.89 eV with the supercell's settings. Unless it is said below, a deep level stays put while those edges move, so its depth changes by that edge's shift.", "With r²SCAN, VASP also relaxed the states that are stable or nearly so in a larger supercell, of 96 atoms whose images lie 13.4 Å apart, and corrected them likewise. That changed their energies by −0.16 eV at +1, +0.03 eV at 0, −0.01 eV at −1 and −0.04 eV at −2. The results include those changes, while the structures and the relaxation that follows a capture are the first cell's. Any other charge takes the change of the nearest one that was repeated. Counting from the valence-band top, the first cell alone gave (+1/0) at 0.51 eV; (0/−1) at 1.25 eV; (−1/−2) at 1.99 eV. A still larger cell might move (+1/0) by up to as much again, either way.", "At a charge of +1, with two unpaired electrons and 82% of the atoms' spin on one Cr, it has 4 P at 2.32 Å, where Ga had 4 P at 2.36 Å. At a charge of 0, with three unpaired electrons and 87% of the atoms' spin on one Cr, it has 4 P at 2.36 Å, where Ga had 4 P at 2.36 Å. At a charge of −1, with four unpaired electrons and 89% of the atoms' spin on one Cr, it has 4 P at 2.39 Å, where Ga had 4 P at 2.36 Å. At a charge of −2, with five unpaired electrons and 87% of the atoms' spin on one Cr, it has 4 P at 2.40 Å, where Ga had 4 P at 2.36 Å.", "These energies put the crystal 3 meV per atom above its competing phases of other formulas, which is within the functional's error, so it is taken as level with them, which narrows the chemical potentials' range or fixes them.", "Of that relaxation, 0.04 eV is the correction for the cell's size, mostly for the ions' polarisation beyond it. The motion and its forces are only those within the cell. By the forces that set off that motion, the phonons' mean energy is 31 meV, and so the Huang–Rhys factor is 5.9. That makes the band 0.18 eV wide at half its height in the cold, and 0.24 eV at 300 K. The two states' parabolas cross 1.5 eV up, which is the classical barrier to capture without light. Any error in HSE06's gap passes into these energies. Stiff modes rule the phonons' mean energy, so the Huang–Rhys factor is a lower bound. This isn't the light of a transition within Cr's own d or f shells, which wasn't calculated. In our tests of an earlier version of this method in GaN, emission peaks were 0.15 to 0.9 eV too low, or 4 to 26% of its gap.", "Where Cr has a partly filled d or f shell, its levels are less sure, since r²SCAN misplaces such a shell.", "With the Fermi level at the valence-band top, the formation energy is 3.13 eV at a charge of +3. By these runs that charge is never stable, and in a larger cell the defect may not keep it.", "No formation energy is given at a charge of −3, where the spin that lay lowest in PBEsol had some of its charge in a band, so that the one that was kept may be an excited state.", "The chemical potentials rest on energies at 0 K in r²SCAN, by our DFT code, of the elements, the host and any competing phases, each relaxed within its symmetry and searched for lower magnetic states in small cells. Those phases were picked from lists of known and predicted crystals by earlier calculations and learned potentials' estimates, so one may have been missed. Unmeasured cells that seem to be only the host with a little of the guest weren't counted.", "The formation energy depends only on the difference between the two chemical potentials, and other pairs may give the same."], "on HSE06": ["Our DFT code then relaxed the perfect cell and seven of the defect's structures in HSE06, on the same lattice. The perfect cell's atoms hardly moved. The valence-band top and the gap of 2.29 eV are HSE06's by our DFT code for the crystal's own cell, whose atoms were relaxed likewise, but on a k-mesh and with its symmetry kept. That hardly changed the gap.", "At each structure's end our DFT code searched for a lower electronic state, with the net spin free. The atoms were held in that search, so it can miss a state that is lower only once they have moved. At a charge of +3 it found a state 0.38 eV lower, with a net moment of 0.0 μB, which isn't counted, since a carrier is in a band or a wide orbital there, which gains too much by exchange with itself in so small a cell. At a charge of −3 it found a state 2.10 eV lower, with a net moment of 4.0 μB, which isn't counted, since a carrier is in a band or a wide orbital there, which gains too much by exchange with itself in so small a cell.", "With r²SCAN, VASP also relaxed the states that are stable or nearly so in a larger supercell, of 96 atoms whose images lie 13.4 Å apart, and corrected them likewise. That changed their energies by −0.16 eV at +1, +0.03 eV at 0, −0.01 eV at −1 and −0.04 eV at −2. HSE06 wasn't run in that cell, and its energies at those charges are given the same changes. A still larger cell might move a level by up to as much again, either way. Any other charge takes the change of the nearest one that was repeated.", "As the Fermi level rises through the gap, the defect's charge goes from +1 to 0, then −1, then −2. (+1/0) lies 0.42 eV above the valence-band top and 1.87 eV below the conduction-band bottom. (0/−1) lies 0.97 eV above the valence-band top and 1.32 eV below the conduction-band bottom. (−1/−2) lies 2.05 eV above the valence-band top and 0.24 eV below the conduction-band bottom.", "At a charge of +1, with two unpaired electrons and 79% of the atoms' spin on one Cr, it has 4 P at 2.33 Å, where Ga had 4 P at 2.36 Å. At a charge of 0, with three unpaired electrons and 91% of the atoms' spin on one Cr, it has 4 P at 2.37 Å, where Ga had 4 P at 2.36 Å. At a charge of −1, with four unpaired electrons and 89% of the atoms' spin on one Cr, it has 4 P at 2.41 Å, where Ga had 4 P at 2.36 Å. At a charge of −2, with five unpaired electrons and 80% of the atoms' spin on one Cr, it has 4 P at 2.41 Å, where Ga had 4 P at 2.36 Å.", "The defect's own relaxation in HSE06 gained 0.04 eV at +3, 0.01 eV at +1, 0.01 eV at 0, 0.01 eV at −1, 0.01 eV at −2 and 0.05 eV at −3.", "At a charge of 0 the defect can capture an electron from the conduction-band bottom, which frees 1.32 eV. The atoms then move, by 2.0 amu^½ Å in mass-weighted distance, and give 0.20 eV to phonons, so the emission peaks at 1.12 eV. Of that relaxation, 0.05 eV is the correction for the cell's size, mostly for the ions' polarisation beyond it. The motion and its forces are only those within the cell. By the forces that set off that motion, the phonons' mean energy is 36 meV, and so the Huang–Rhys factor is 5.5. That makes the band 0.20 eV wide at half its height in the cold, and 0.26 eV at 300 K. The two states' parabolas cross 1.6 eV up, which is the classical barrier to capture without light. Any error in HSE06's gap passes into these energies. Stiff modes rule the phonons' mean energy, so the Huang–Rhys factor is a lower bound. This isn't the light of a transition within Cr's own d or f shells, which wasn't calculated. This hybrid's light, as it's calculated here, wasn't checked against measurement.", "Where Cr has a partly filled d or f shell, its levels are less sure, since its starting structures and spins come from semilocal functionals, and a hybrid too can misplace such a shell. That near the conduction-band bottom, and at so high a charge, (−1/−2) may not lie in the gap at all, given the error of the correction for the cell's size."], "on DD-RSH-CAM": ["Our DFT code then relaxed the perfect cell and seven of the defect's structures in DD-RSH-CAM, on the same lattice. The perfect cell's atoms moved by up to 0.01 Å, which gained 0.01 eV, and the defect's structures were given the same moves beforehand. The valence-band top and the gap of 2.38 eV are DD-RSH-CAM's by our DFT code for the crystal's own cell, whose atoms were relaxed likewise, but on a k-mesh and with its symmetry kept. That widened the gap by 0.01 eV. DD-RSH-CAM's share of exact exchange falls from 100% at short range to 11% at long range, which is the inverse of the crystal's electronic permittivity, and is half way between at 0.4 Å.", "At each structure's end our DFT code searched for a lower electronic state, with the net spin free. The atoms were held in that search, so it can miss a state that is lower only once they have moved. At a charge of +3 it found a state 1.26 eV lower, with a net moment of 0.0 μB, which isn't counted, since a carrier is in a band or a wide orbital there, which gains too much by exchange with itself in so small a cell.", "With r²SCAN, VASP also relaxed the states that are stable or nearly so in a larger supercell, of 96 atoms whose images lie 13.4 Å apart, and corrected them likewise. That changed their energies by −0.16 eV at +1, +0.03 eV at 0, −0.01 eV at −1 and −0.04 eV at −2. DD-RSH-CAM wasn't run in that cell, and its energies at those charges are given the same changes. A still larger cell might move a level by up to as much again, either way. Any other charge takes the change of the nearest one that was repeated.", "As the Fermi level rises through the gap, the defect's charge goes from +1 to 0, then −1, then −2. (+1/0) lies 0.22 eV above the valence-band top and 2.16 eV below the conduction-band bottom. (0/−1) lies 0.82 eV above the valence-band top and 1.56 eV below the conduction-band bottom. (−1/−2) lies 2.37 eV above the valence-band top and 0.01 eV below the conduction-band bottom.", "That puts (+1/0) 1.59 eV, (0/−1) 1.08 eV and (−1/−2) 0.33 eV below HSE06's conduction-band bottom.", "At a charge of +1, with two unpaired electrons and 73% of the atoms' spin on one Cr, it has 4 P at 2.36 Å, where Ga had 4 P at 2.37 Å. At a charge of 0, with three unpaired electrons and 90% of the atoms' spin on one Cr, it has 4 P at 2.39 Å, where Ga had 4 P at 2.37 Å. At a charge of −1, with four unpaired electrons and 92% of the atoms' spin on one Cr, it has 4 P at 2.43 Å, where Ga had 4 P at 2.37 Å. At a charge of −2, with five unpaired electrons and 83% of the atoms' spin on one Cr, it has 4 P at 2.42 Å, where Ga had 4 P at 2.37 Å.", "In DD-RSH-CAM some of the charge is in a band at a charge of −3, so that state is left out.", "The defect's own relaxation in DD-RSH-CAM gained 0.05 eV at +3, 0.03 eV at +1, 0.02 eV at 0, 0.04 eV at −1 and 0.02 eV at −2.", "At a charge of 0 the defect can capture an electron from the conduction-band bottom, which frees 1.56 eV. The atoms then move, by 2.2 amu^½ Å in mass-weighted distance, and give 0.23 eV to phonons, so the emission peaks at 1.33 eV. Of that relaxation, 0.05 eV is the correction for the cell's size, mostly for the ions' polarisation beyond it. The motion and its forces are only those within the cell. By the forces that set off that motion, the phonons' mean energy is 37 meV, and so the Huang–Rhys factor is 6.1. That makes the band 0.21 eV wide at half its height in the cold, and 0.27 eV at 300 K. The two states' parabolas cross 2.0 eV up, which is the classical barrier to capture without light. Any error in DD-RSH-CAM's gap passes into these energies. Stiff modes rule the phonons' mean energy, so the Huang–Rhys factor is a lower bound. This isn't the light of a transition within Cr's own d or f shells, which wasn't calculated. This hybrid's light, as it's calculated here, wasn't checked against measurement.", "Where Cr has a partly filled d or f shell, its levels are less sure, since its starting structures and spins come from semilocal functionals, and a hybrid too can misplace such a shell. That near the conduction-band bottom, and at so high a charge, (−1/−2) may not lie in the gap at all, given the error of the correction for the cell's size."]}, "run_times": ["HSE06 single point, with a search for lower states, in our DFT code, 2 runs (48 atoms): 264 to 1,156 s each on 8 vCPUs (Intel Xeon).", "HSE06 relaxation, with a search for lower states, in our DFT code, 8 runs (48 atoms): 112 to 2,079 s each on 8 vCPUs (AMD EPYC, Intel Xeon).", "HSE06 band edges of the host in our DFT code, 2 runs (8 atoms): 19 to 21 s each on 16 vCPUs (Intel Xeon).", "HSE06 relaxation of the host's own cell in our DFT code (8 atoms): 9 s on 8 vCPUs (AMD EPYC).", "DD-RSH-CAM single point, with a search for lower states, in our DFT code, 2 runs (48 atoms): 128 to 1,514 s each on 8 vCPUs (AMD EPYC, Intel Xeon).", "DD-RSH-CAM relaxation, with a search for lower states, in our DFT code, 8 runs (48 atoms): 82 to 2,501 s each on 8 vCPUs (AMD EPYC, Intel Xeon).", "DD-RSH-CAM band edges of the host in our DFT code, 2 runs (8 atoms): 19 to 20 s each on 16 vCPUs (Intel Xeon).", "DD-RSH-CAM relaxation of the host's own cell in our DFT code (8 atoms): 35 s on 8 vCPUs (Intel Xeon).", "HSE06 single point of a reference in our DFT code, 2 runs (2 to 4 atoms): 28 to 29 s each on 8 vCPUs (AMD EPYC).", "r²SCAN single point, with a search for lower states, in our DFT code, 5 runs (48 atoms): 41 to 136 s each on 8 vCPUs (AMD EPYC, Intel Xeon).", "r²SCAN single point of a reference in our DFT code, 2 runs (2 to 4 atoms): 5 to 8 s each on 8 vCPUs (AMD EPYC)."]}